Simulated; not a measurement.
{"material": "amorphous SiO₂/largely crystalline HfO₂ with an oxide layer of 75% Y and 25% Sr", "family": "dipole layers between amorphous silica and largely crystalline hafnia", "design": {"dopant": "Sr", "codopant": "Y", "share": 75}, "added_cations_1e14_per_cm2": {"Sr": 1.81, "Y": 5.44}, "method": "Learned potentials made this structure. NEP89 quenched the two films, and PET-MAD relaxed them, and then, with every mass set to 25 u, melted the middle of the stack at 5000 K, held it at 3200 K for 4.5 ps, cooled it to 1400 K in 9 ps and then to 100 K, and relaxed it. r²SCAN at 500 eV (PAW, Γ point, dipole correction) then relaxed it for up to 12 steps, towards 0.12 eV/Å. Atoms tagged 0 stayed where the potentials put them, and those tagged 2 moved as one body. The undoped stacks' and crystalline oxides' values were calculated beforehand in the DFT code, with the same PAW files. A threshold shift is the vacuum step of a blank, which is the same stack with a layer of HfO₂, less this stack's.", "check_against_measurements": "This method missed its check: for six elements, differences between mean shifts were 0.32 V off, where 0.25 was allowed and predicting no change gives 0.44. That supports a large change's direction, and not its size. The other quantities are unchecked. Measured with Sr alone, in other stacks: the most negative of five caps of unknown dose (Kirsch et al., Applied Physics Letters, 2008), whose shifts were 0.25 to 0.6 V in size (Sivasubramani et al., VLSI Symposium 2007). Measured with Y alone, in other stacks: −0.14 V for 0.1 nm of its oxide, and −0.22 V for 0.7 nm (Zheng et al., IEEE Transactions on Electron Devices, 2022).", "limits": "There is no silicon channel, gate metal or fixed charge, and the layer was put at the interface by hand. The potentials have no explicit long-range electrostatics. PET-MAD's energies favour large dipoles more than r²SCAN's do, so it probably exaggerates differences between layers. The slab's free faces can set its gap. The melt's height is fixed by an assumed volume for each oxide, which the added thickness mostly repeats.", "note": "This is one small glass. Its step scatters from glass to glass by 0.6 to 1.2 V, depending on the layer, so only the mean of many is a prediction. A state's shares are as the DFT code divides it among the atoms, and another division would give other shares.", "zero_of_the_shifts": "The blank only adds HfO₂ to HfO₂, which should shift nothing, yet its vacuum step lies 0.26 ± 0.05 V from that of the stack with no layer, for an unknown cause. So the zero of these shifts is unsure by about that much, and those from the blank were mostly more negative than the measured ones.", "threshold_shift_of_all_cells_V": {"mean": -0.587, "standard_error": 0.08, "cells": 128, "mean_from_the_stack_with_no_layer": -0.322}, "r2SCAN": {"vacuum_step_hafnia_less_silica_eV": -0.508, "slab_gap_eV": 4.477, "highest_filled_state_shares": {"O": 0.96, "Si": 0.0, "Hf": 0.04, "Y": 0.0, "Sr": 0.0}, "lowest_empty_state_shares": {"O": 0.69, "Si": 0.27, "Hf": 0.01, "Y": 0.02, "Sr": 0.0}, "threshold_shift_V": -1.495, "largest_force_left_eV_per_angstrom": 0.108, "dopants": {"Sr": {"effective_coordination_number": 6.11, "oxygen_bond_angstrom": 2.524, "share_of_its_oxygens_on_Si": 0.33, "share_of_its_oxygens_on_Hf": 0.67}, "Y": {"effective_coordination_number": 5.63, "oxygen_bond_angstrom": 2.265, "share_of_its_oxygens_on_Si": 0.65, "share_of_its_oxygens_on_Hf": 0.46}}, "Si_O_Si_bridges": 39, "oxygens_on_one_Si": 18, "O_O_bonds": 0}, "structure_from_the_learned_potentials": {"cell_angstrom": [10.5, 10.5, 30.0], "elements": "O O Si O Si Si Si O O O O Si O O O O O O O Si O Si O Si O Si Si O O Si O Si O O O O O Si O O Si O Si Si O O Si O O O O Si Si O O O Si O Si O O O O O O O O Si O Si Si O Hf O O Hf O Hf O O Hf O Hf O O O O O Hf Hf O O Hf O O O O Hf O O Hf O O O O O O O Hf Hf O O O O Hf O Hf O Hf Hf O O Hf Hf Hf O O Hf O O Hf O Hf O O O O Hf O Hf O O O O O Y Y Y O O O O O O Sr Y Y O O Y Sr O O", "tags": "0111000110110110100101010110110110111100010001011111101100011000100111012211111112222121122112112121121111221221212222211222112122222111221121211111111111111111111", "positions_angstrom": [[1.367, 3.552, 9.415], [1.172, 6.18, 13.87], [6.88, 4.881, 9.951], [3.159, 3.876, 11.295], [2.68, 0.043, 7.62], [1.785, 3.06, 7.919], [7.221, 2.867, 6.304], [4.754, 7.245, 12.887], [8.882, 9.146, 11.472], [1.906, 1.447, 7.852], [6.375, 9.079, 11.873], [4.763, 8.789, 12.373], [5.672, 4.278, 9.007], [1.173, 6.632, 16.603], [5.026, 4.593, 13.002], [3.459, 10.0, 8.966], [3.684, 2.472, 13.551], [0.466, 3.497, 6.994], [2.461, 7.602, 8.946], [3.366, 3.682, 17.28], [6.526, 1.433, 5.902], [3.402, 8.939, 17.274], [8.234, 2.994, 7.656], [7.488, 9.879, 10.96], [9.153, 5.465, 6.926], [5.713, 5.986, 12.604], [6.926, 2.39, 11.633], [6.089, 9.77, 7.136], [7.544, 0.956, 11.245], [8.253, 1.474, 14.19], [8.081, 5.749, 9.244], [0.057, 9.121, 11.268], [10.067, 4.794, 15.485], [5.876, 3.805, 6.517], [0.764, 4.991, 11.51], [9.743, 7.474, 15.186], [6.231, 5.898, 11.063], [1.576, 3.666, 11.029], [10.291, 7.312, 8.239], [7.688, 7.738, 7.714], [4.943, 3.433, 7.827], [1.115, 2.35, 11.864], [8.811, 6.591, 8.047], [9.366, 3.856, 6.774], [3.839, 0.305, 6.472], [3.804, 8.65, 11.077], [5.399, 0.698, 6.869], [4.312, 9.812, 13.464], [1.46, 1.119, 14.396], [0.519, 7.663, 11.779], [5.963, 1.147, 15.376], [0.348, 6.197, 15.28], [0.295, 6.2, 12.481], [5.242, 8.067, 8.926], [7.548, 3.638, 10.8], [1.872, 4.156, 17.05], [3.756, 8.474, 9.498], [8.5, 3.417, 5.384], [6.584, 8.789, 8.304], [5.332, 2.441, 11.484], [3.515, 3.583, 18.916], [1.533, 9.385, 7.323], [3.312, 3.668, 7.617], [7.314, 9.8, 9.353], [9.666, 1.712, 13.406], [0.505, 9.265, 9.716], [5.182, 1.82, 8.059], [0.679, 1.246, 13.0], [7.333, 2.542, 13.229], [4.241, 3.306, 12.36], [1.046, 8.33, 8.502], [0.608, 10.305, 12.202], [8.47, 9.536, 23.082], [4.972, 0.472, 24.609], [1.899, 9.65, 17.155], [1.425, 0.075, 19.393], [1.593, 9.23, 20.921], [4.887, 5.235, 19.289], [8.717, 10.07, 17.068], [5.03, 9.328, 20.92], [10.273, 2.848, 20.398], [10.217, 5.404, 22.8], [1.465, 4.285, 23.086], [3.22, 0.148, 22.797], [3.218, 5.395, 22.791], [10.227, 9.328, 19.109], [10.22, 0.153, 22.789], [7.122, 4.839, 16.124], [1.193, 5.618, 18.502], [6.72, 6.871, 24.182], [1.468, 0.47, 24.61], [4.919, 6.718, 20.754], [5.032, 0.008, 19.229], [1.465, 2.912, 24.56], [10.362, 4.104, 18.798], [8.5, 3.987, 20.949], [4.965, 2.914, 24.564], [6.791, 10.156, 16.356], [3.217, 2.87, 22.604], [6.759, 9.253, 18.896], [6.797, 2.787, 20.534], [8.467, 5.724, 24.616], [6.172, 6.625, 18.492], [1.542, 3.926, 20.916], [1.225, 6.697, 20.454], [1.378, 1.461, 20.823], [10.218, 8.127, 22.603], [6.719, 8.125, 22.599], [6.611, 7.872, 20.415], [10.219, 6.874, 24.188], [4.969, 5.722, 24.605], [6.449, 3.802, 18.844], [10.22, 2.877, 22.602], [8.424, 9.324, 20.897], [3.22, 6.869, 24.178], [3.219, 8.121, 22.595], [10.22, 1.62, 24.184], [6.721, 0.152, 22.792], [6.72, 1.618, 24.187], [3.177, 2.52, 20.577], [8.4, 1.563, 20.358], [8.47, 0.47, 24.61], [1.469, 9.535, 23.081], [3.219, 1.618, 24.188], [9.998, 7.796, 20.481], [4.955, 4.037, 20.994], [8.468, 8.166, 24.555], [3.061, 7.634, 20.538], [4.968, 8.163, 24.553], [8.471, 2.912, 24.557], [4.968, 4.281, 23.085], [6.72, 5.4, 22.794], [8.469, 4.287, 23.087], [3.462, 8.853, 18.938], [5.172, 1.527, 20.545], [3.767, 7.669, 16.429], [1.471, 8.164, 24.554], [4.97, 9.535, 23.081], [3.192, 0.968, 19.115], [8.485, 0.012, 19.11], [1.471, 5.723, 24.611], [6.67, 1.074, 18.145], [6.714, 2.873, 22.606], [8.29, 6.779, 20.475], [6.814, 8.314, 15.587], [3.72, 0.866, 14.865], [10.425, 8.569, 17.006], [5.636, 6.57, 16.228], [3.861, 2.347, 16.572], [3.109, 6.182, 18.986], [9.24, 6.091, 12.895], [6.846, 6.227, 13.743], [10.103, 6.922, 18.502], [4.643, 10.031, 17.071], [8.284, 5.339, 18.454], [8.249, 4.527, 14.334], [6.191, 2.888, 16.728], [4.582, 4.748, 17.048], [8.345, 2.395, 15.534], [8.13, 8.105, 13.81], [0.189, 2.502, 16.455], [10.398, 1.336, 18.747], [8.001, 10.385, 14.362]]}, "structure_after_r2SCAN": {"cell_angstrom": [10.5, 10.5, 30.0], "elements": "O O Si O Si Si Si O O O O Si O O O O O O O Si O Si O Si O Si Si O O Si O Si O O O O O Si O O Si O Si Si O O Si O O O O Si Si O O O Si O Si O O O O O O O O Si O Si Si O Hf O O Hf O Hf O O Hf O Hf O O O O O Hf Hf O O Hf O O O O Hf O O Hf O O O O O O O Hf Hf O O O O Hf O Hf O Hf Hf O O Hf Hf Hf O O Hf O O Hf O Hf O O O O Hf O Hf O O O O O Y Y Y O O O O O O Sr Y Y O O Y Sr O O", "tags": "0111000110110110100101010110110110111100010001011111101100011000100111012211111112222121122112112121121111221221212222211222112122222111221121211111111111111111111", "positions_angstrom": [[1.367, 3.552, 9.415], [1.322, 6.137, 13.756], [6.893, 4.867, 9.934], [3.239, 3.892, 11.23], [2.68, 0.043, 7.62], [1.785, 3.06, 7.919], [7.221, 2.867, 6.304], [4.799, 7.205, 12.88], [8.914, 9.138, 11.442], [1.906, 1.447, 7.852], [6.407, 9.044, 11.835], [4.806, 8.742, 12.35], [5.672, 4.278, 9.007], [1.366, 6.622, 16.451], [5.095, 4.551, 12.977], [3.459, 10.0, 8.966], [3.715, 2.42, 13.448], [0.466, 3.497, 6.994], [2.461, 7.602, 8.946], [3.534, 3.682, 17.079], [6.526, 1.433, 5.902], [3.586, 8.919, 17.068], [8.234, 2.994, 7.656], [7.513, 9.869, 10.954], [9.153, 5.465, 6.926], [5.759, 5.954, 12.576], [6.973, 2.382, 11.588], [6.089, 9.77, 7.136], [7.597, 0.945, 11.223], [8.291, 1.469, 14.125], [8.081, 5.749, 9.244], [0.086, 9.163, 11.265], [10.205, 4.782, 15.374], [5.876, 3.805, 6.517], [0.875, 5.078, 11.387], [9.903, 7.441, 15.054], [6.235, 5.883, 11.026], [1.65, 3.709, 11.003], [10.291, 7.312, 8.239], [7.688, 7.738, 7.714], [4.943, 3.433, 7.827], [1.173, 2.429, 11.864], [8.811, 6.591, 8.047], [9.366, 3.856, 6.774], [3.839, 0.305, 6.472], [3.817, 8.618, 11.074], [5.399, 0.698, 6.869], [4.368, 9.776, 13.425], [1.52, 1.122, 14.345], [0.596, 7.74, 11.806], [6.145, 1.126, 15.166], [0.507, 6.169, 15.168], [0.406, 6.232, 12.408], [5.242, 8.067, 8.926], [7.594, 3.625, 10.746], [2.042, 4.149, 16.846], [3.756, 8.474, 9.498], [8.5, 3.417, 5.384], [6.584, 8.789, 8.304], [5.384, 2.425, 11.413], [3.694, 3.582, 18.71], [1.533, 9.385, 7.323], [3.312, 3.668, 7.617], [7.314, 9.8, 9.353], [9.72, 1.807, 13.364], [0.505, 9.265, 9.716], [5.182, 1.82, 8.059], [0.722, 1.307, 12.969], [7.386, 2.557, 13.169], [4.298, 3.286, 12.3], [1.046, 8.33, 8.502], [0.618, 10.386, 12.142], [8.663, 9.511, 22.855], [5.165, 0.446, 24.382], [2.099, 9.648, 16.94], [1.609, 0.067, 19.199], [1.801, 9.21, 20.7], [5.069, 5.228, 19.086], [8.906, 10.039, 16.869], [5.222, 9.305, 20.694], [10.446, 2.819, 20.182], [10.41, 5.379, 22.574], [1.658, 4.26, 22.859], [3.413, 0.123, 22.571], [3.411, 5.37, 22.564], [10.424, 9.313, 18.91], [10.413, 0.128, 22.563], [7.294, 4.836, 15.965], [1.368, 5.584, 18.348], [6.912, 6.846, 23.956], [1.66, 0.445, 24.384], [5.107, 6.696, 20.551], [5.215, -0.001, 19.025], [1.658, 2.887, 24.334], [10.53, 4.074, 18.584], [8.688, 3.966, 20.721], [5.157, 2.888, 24.337], [6.96, 10.141, 16.195], [3.41, 2.844, 22.377], [6.938, 9.235, 18.657], [6.983, 2.78, 20.322], [8.66, 5.698, 24.39], [6.351, 6.616, 18.288], [1.731, 3.918, 20.668], [1.407, 6.68, 20.26], [1.562, 1.444, 20.62], [10.411, 8.102, 22.377], [6.911, 8.1, 22.373], [6.789, 7.848, 20.184], [10.412, 6.849, 23.962], [5.162, 5.697, 24.379], [6.629, 3.793, 18.631], [10.413, 2.852, 22.376], [8.604, 9.3, 20.667], [3.412, 6.843, 23.952], [3.412, 8.096, 22.368], [10.413, 1.595, 23.957], [6.913, 0.127, 22.566], [6.913, 1.593, 23.961], [3.364, 2.501, 20.359], [8.572, 1.546, 20.124], [8.663, 0.445, 24.383], [1.662, 9.51, 22.855], [3.412, 1.593, 23.962], [10.174, 7.771, 20.266], [5.144, 4.018, 20.773], [8.661, 8.14, 24.329], [3.25, 7.613, 20.326], [5.161, 8.138, 24.326], [8.664, 2.887, 24.331], [5.161, 4.255, 22.858], [6.913, 5.375, 22.567], [8.662, 4.262, 22.861], [3.671, 8.831, 18.721], [5.365, 1.51, 20.322], [3.946, 7.655, 16.214], [1.664, 8.139, 24.328], [5.163, 9.509, 22.855], [3.377, 0.951, 18.915], [8.674, -0.013, 18.905], [1.664, 5.698, 24.385], [6.84, 1.049, 17.929], [6.907, 2.848, 22.38], [8.465, 6.76, 20.257], [6.98, 8.293, 15.444], [3.812, 0.834, 14.798], [10.628, 8.571, 16.826], [5.796, 6.545, 16.026], [4.05, 2.337, 16.41], [3.292, 6.17, 18.785], [9.35, 6.079, 12.794], [6.949, 6.2, 13.643], [10.285, 6.898, 18.313], [4.806, 10.03, 16.848], [8.466, 5.325, 18.221], [8.405, 4.504, 14.203], [6.348, 2.883, 16.555], [4.746, 4.743, 16.833], [8.439, 2.378, 15.472], [8.272, 8.068, 13.702], [0.328, 2.494, 16.307], [10.576, 1.315, 18.547], [8.161, 10.36, 14.211]]}, "run_times": ["melt and quench of 2 cells with the learned potential PET-MAD, 64 runs (163 atoms): 2,223 to 6,086 s each on 4 vCPUs (AMD EPYC, Intel Xeon).", "r²SCAN relaxation, 128 runs (163 atoms): 107 to 1,267 s each on 16 vCPUs (AMD EPYC, Intel Xeon).", "HSE06 single point, 4 runs (163 atoms): 440 to 743 s each on 16 vCPUs (AMD EPYC)."]}